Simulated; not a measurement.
{"formula": "MgF2", "space_group": "P4_2/mnm", "property": "Bader charges", "method": {"name": "r²SCAN, with Bader's analysis of the density", "program": "our DFT code", "known_error": "In our tests on over 100 crystals, our DFT code's and VASP's mean charges of an element differed by 0.01 e in the median, and by about 0.3 e at most, in perchlorates, where our DFT code's match a calculation with all the electrons."}, "notes": ["A Bader charge is not an oxidation state: in a salt it's usually smaller, and in an alloy it also counts how the atoms share the space.", "Our own script averages the atoms' charges, and gives any maximum of the density on a bond between two like atoms of a non-metal or metalloid to those atoms.", "The remaining notes are on the crystal's structure and ground state.", "The gap of a halide in r²SCAN is typically 25 to 35% too narrow, by our tests."], "values": {"mean_charges_e": {"Mg": 1.8, "F": -0.9}, "mean_basin_volumes_Å3": {"Mg": 4.5, "F": 14.0}}, "structure": {"cell": {"a": 4.622, "c": 3.046}, "sites": [["Mg", "2a", 0, 0, 0], ["F", "4f", 0.303, 0.303, 0]], "relaxed_in": "r²SCAN", "starting_structure": "a calculated one from the Materials Project"}, "ground_state": {"method": "r²SCAN", "program": "our DFT code", "energy_above_hull_meV_per_atom": 0, "magnetic_order": "none"}, "notes_on_the_results": {"notes": ["The remaining notes are on the crystal's structure and ground state.", "The crystal's relaxation began in space group Pnnm with 6 atoms in the primitive cell, and ended within 0.03 Å of the higher symmetry of space group P4_2/mnm."]}, "run_times": {"this_property": ["Our DFT code, r²SCAN single point with Bader charges (6 atoms, 588 k-points): 9 s on 4 vCPUs (Intel Xeon)."]}}